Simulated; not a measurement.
{"formula": "C20H12AgN3O3", "space_group": "P-1", "property": "Bader charges", "method": {"name": "r²SCAN+rVV10, with Bader's analysis of the density", "program": "our DFT code", "known_error": "In our tests on over 100 crystals, our DFT code's and VASP's mean charges of an element differed by 0.01 e in the median, and by about 0.3 e at most, in perchlorates, where our DFT code's match a calculation with all the electrons."}, "notes": ["Sites are numbered by element in the order of the structure's list, and are given only where an element's atoms differ by 0.05 e or more.", "A Bader charge is not an oxidation state: in a salt it's usually smaller, and in an alloy it also counts how the atoms share the space.", "Our own script averages the atoms' charges, and gives any maximum of the density on a bond between two like atoms of a non-metal or metalloid to those atoms.", "The remaining notes are on the crystal's structure and ground state.", "r²SCAN+rVV10 puts Cu's and Ag's filled d levels too high, so such a compound's gap is typically 0.6 to 1.1 eV too narrow, and can close."], "values": {"mean_charges_e": {"Ag": 0.65, "C": 0.09, "O": -0.58, "N": -0.58, "H": 0.09}, "charges_of_unlike_sites_e": {"C1": -0.04, "C2": -0.03, "C3": 0.47, "C4": 0.63, "C5": -0.03, "C6": 0.0, "C7": 0.1, "C8": -0.04, "C9": -0.18, "C10": -0.01, "C11": -0.03, "C12": -0.17, "C13": -0.01, "C14": -0.03, "C15": -0.03, "C16": 0.46, "C17": 0.61, "C18": 0.1, "C19": -0.01, "C20": -0.03, "N1": 0.87, "N2": -1.3, "N3": -1.3, "H1": 0.1, "H2": 0.07, "H3": 0.11, "H4": 0.08, "H5": 0.12, "H6": 0.1, "H7": 0.08, "H8": 0.08, "H9": 0.12, "H10": 0.06, "H11": 0.08, "H12": 0.06}, "mean_basin_volumes_Å3": {"Ag": 20.9, "C": 10.6, "O": 15.8, "N": 10.5, "H": 6.3}}, "structure": {"cell": {"a": 9.224, "b": 9.761, "c": 10.674, "alpha": 113.67, "beta": 95.87, "gamma": 104.85}, "sites": [["Ag", "2i", 0.0853, 0.4975, 0.1926], ["C", "2i", 0.0698, 0.294, 0.5678], ["C", "2i", 0.1208, 0.1824, 0.4739], ["C", "2i", 0.1328, 0.4542, 0.598], ["C", "2i", 0.1341, 0.7131, 0.7121], ["C", "2i", 0.2379, 0.2264, 0.409], ["C", "2i", 0.2508, 0.4997, 0.5323], ["C", "2i", 0.2494, 0.7679, 0.6488], ["C", "2i", 0.3025, 0.3824, 0.4387], ["C", "2i", 0.3023, 0.9292, 0.6794], ["C", "2i", 0.3086, 0.6593, 0.5602], ["C", "2i", 0.3153, 0.2944, 0.1052], ["C", "2i", 0.3499, 0.069, 0.7093], ["C", "2i", 0.3532, 0.3455, 0.8075], ["C", "2i", 0.3755, 0.6286, 0.912], ["C", "2i", 0.3816, 0.1781, 0.0541], ["C", "2i", 0.4034, 0.4541, 0.1528], ["C", "2i", 0.42, 0.7181, 0.2526], ["C", "2i", 0.4228, 0.2316, 0.7524], ["C", "2i", 0.439, 0.5057, 0.8546], ["C", "2i", 0.4631, 0.7832, 0.9553], ["O", "2i", 0.0291, 0.3574, 0.9266], ["O", "2i", 0.1024, 0.8252, 0.0231], ["O", "2i", 0.1442, 0.8539, 0.2381], ["N", "2i", 0.0739, 0.7764, 0.1123], ["N", "2i", 0.0795, 0.5646, 0.6891], ["N", "2i", 0.3363, 0.5688, 0.206], ["H", "2i", 0.0192, 0.7393, 0.3805], ["H", "2i", 0.0712, 0.0583, 0.4477], ["H", "2i", 0.0888, 0.7964, 0.785], ["H", "2i", 0.1948, 0.2652, 0.1103], ["H", "2i", 0.2347, 0.3138, 0.8171], ["H", "2i", 0.2738, 0.135, 0.3343], ["H", "2i", 0.2566, 0.598, 0.9209], ["H", "2i", 0.3119, 0.0561, 0.0199], ["H", "2i", 0.3622, 0.8053, 0.2928], ["H", "2i", 0.3919, 0.4179, 0.3889], ["H", "2i", 0.3983, 0.6964, 0.5112], ["H", "2i", 0.4127, 0.8757, 0.9997]], "relaxed_in": "r²SCAN+rVV10", "starting_structure": "a measured one from the Crystallography Open Database"}, "ground_state": {"method": "r²SCAN+rVV10", "program": "our DFT code", "energy_above_hull_meV_per_atom": 374, "magnetic_order": "none"}, "notes_on_the_results": {"notes": ["The basins leave out 6% of the cell, where the density is under 0.001 electrons per bohr³."]}, "run_times": {"this_property": ["Our DFT code, r²SCAN+rVV10 single point with Bader charges (78 atoms, 48 k-points): 61 s on 16 vCPUs (AMD EPYC)."]}}